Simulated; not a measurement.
{"material": "amorphous Hf₆₃Al₁₉Si₁₈ oxide", "family": "amorphous high-κ oxides", "design": {"base": "Hf", "second": "Si", "second_percent": 18, "third": "Al", "third_percent": 19, "fourth": null, "fourth_percent": 0, "nitrogen": 0}, "nominal_atomic_percent": {"Al": 6.54, "Hf": 21.69, "O": 65.58, "Si": 6.2}, "method": "One cell of this glass, which learned potentials quenched from the melt and DFT then relaxed. One cell's values scatter about the glass's. Springs kept the hot anions from pairing. So fast a quench leaves more disorder than a real glass has, and the composition may really crystallise or unmix. VASP then calculated the cells in r²SCAN+rVV10 at one k-point, without spin. A cell counts as relaxed if no force is over 0.15 eV/Å. A learned potential proposes how the ions follow a strain or a field, and directions in which it slides are pinned. That can leave one cell's modulus a fifth too high. The moduli are Voigt's averages, an upper bound. Neighbours are counted within 1.32 times the cation's usual distance to its three nearest anions, and their means are over the cations. The mean bond length averages each kind of bond's median. The formation energy is from the elements' crystals and molecules, whose runs had their own cutoff and k-meshes, with no correction. The electrons' responses are plain r²SCAN's. The spectrum is of independent electrons on a finer mesh, with the empty bands raised by HSE06's shift. Tauc's line is fitted where α is 30,000 to 200,000 per cm, and no gap is given where it ends well below the cells' lowest transitions. The index is at 633 nm, from ε∞ in a finite field, with that spectrum's dispersion.", "check_against_measurements": {"summary": "Against measurements on dense films and bulk glasses of oxides and oxynitrides, this method's mean error, and its root-mean-square error in a change, were: density 1% low and 5% (45 cases); Young's modulus 18% low and 21% (29 cases); index 1% high and 3% (34 cases); dielectric constant κ 3% low and 37% (76 cases); Tauc gap 13% low and 23% (31 cases, and 1 with no value). Over amorphous materials of all sorts, they were 1% high and 2% for 50 bond lengths, and 1% high and 13% for 53 coordination numbers. No formation energy or thermal conductivity was compared.", "properties": {"density": {"bar": "met", "least_change_taken_as_resolved": "12%"}, "Young's modulus": {"bar": "missed, with an error in a change of 21% (23% among films), against a bar of 11% and 64% for predicting no change", "least_change_taken_as_resolved": "26%"}, "refractive index": {"bar": "missed, with an error in a change of 4.1% among films, against a bar of 3.5% and 19% for predicting no change", "least_change_taken_as_resolved": "7%"}, "dielectric constant κ": {"bar": "missed, with an error in a change of 37% (45% among films), against a bar of 15% and 90% for predicting no change", "least_change_taken_as_resolved": "57%"}, "Tauc gap": {"bar": "missed, with an error in a change of 23%, against a bar of 9% and 39% for predicting no change", "least_change_taken_as_resolved": "26%"}, "mean bond length": {"bar": "missed, with an error in a change of 2.7% among films, against a bar of 2% and 22% for predicting no change", "least_change_taken_as_resolved": "4%"}, "mean coordination number": {"bar": "missed, with an error in a change of 13% (15% among films), against a bar of 10% and 69% for predicting no change", "least_change_taken_as_resolved": "17%"}}}, "atoms_in_the_cell": {"Al": 6, "Hf": 22, "O": 65, "Si": 6}, "density_g_per_cm3": 7.12, "youngs_modulus_gpa": 135.436, "mean_coordination": 5.441, "mean_bond_length_angstrom": 1.993, "formation_energy_ev_per_atom": -3.472, "static_dielectric_constant": 13.593, "refractive_index": 1.913, "tauc_gap_ev": 5.529, "bulk_modulus_gpa": 98.846, "shear_modulus_gpa": 53.253, "electronic_dielectric_constant": 3.571, "hse06_gap_between_levels_at_gamma_ev": 5.353, "failures": [], "structure_from_the_learned_potential": {"cubic_cell_side_angstrom": 10.754, "positions_angstrom": {"Al": [[6.596, 6.287, 3.097], [6.123, 1.542, 6.346], [3.374, 2.986, 6.124], [6.712, 6.335, 8.477], [9.57, 5.525, 1.759], [7.453, 4.653, 0.35]], "Hf": [[3.03, 9.934, 0.281], [10.483, 3.305, 10.044], [3.773, 7.048, 6.687], [4.478, 4.444, 2.148], [0.559, 8.784, 6.251], [3.815, 10.677, 7.422], [3.115, 2.382, 9.569], [9.422, 6.604, 5.048], [6.96, 1.435, 9.346], [8.158, 9.119, 6.995], [1.141, 5.244, 7.665], [1.156, 9.051, 3.119], [1.472, 6.681, 0.316], [4.169, 7.912, 2.727], [1.619, 5.783, 4.515], [3.772, 0.795, 3.787], [9.988, 0.253, 8.79], [9.432, 7.301, 9.495], [0.667, 1.101, 5.897], [7.015, 9.686, 4.15], [5.48, 1.587, 1.507], [6.389, 4.71, 5.631]], "O": [[3.607, 0.678, 1.605], [8.411, 10.106, 2.719], [6.07, 8.017, 3.485], [3.237, 5.673, 0.222], [3.365, 6.918, 4.62], [7.585, 6.129, 4.631], [3.049, 5.998, 8.362], [7.774, 5.749, 1.895], [1.531, 3.758, 9.057], [3.122, 3.219, 0.937], [8.719, 8.56, 4.97], [4.145, 8.75, 7.443], [3.185, 0.209, 9.365], [2.575, 4.594, 6.051], [4.305, 3.902, 9.252], [8.058, 1.98, 2.897], [4.626, 0.594, 5.599], [6.043, 3.692, 1.176], [1.97, 8.396, 10.398], [7.279, 0.84, 0.717], [5.65, 0.797, 7.896], [6.507, 9.378, 6.045], [7.623, 7.842, 8.395], [5.122, 1.625, 10.306], [10.309, 5.66, 3.373], [7.927, 5.976, 9.922], [0.518, 7.641, 4.502], [5.382, 6.278, 9.575], [1.218, 10.315, 1.498], [5.644, 0.113, 3.094], [2.401, 4.507, 3.047], [7.273, 3.552, 9.587], [4.566, 2.556, 3.126], [9.718, 4.084, 8.345], [5.094, 6.329, 1.935], [7.848, 3.514, 5.016], [5.496, 4.979, 3.869], [9.915, 1.864, 4.875], [7.538, 2.426, 7.458], [2.378, 1.919, 5.01], [9.789, 7.549, 7.052], [7.388, 0.941, 5.18], [0.54, 10.185, 4.585], [3.122, 2.026, 7.573], [10.174, 6.909, 0.75], [9.981, 10.234, 6.857], [9.145, 1.817, 9.713], [10.075, 9.17, 9.568], [5.168, 3.106, 6.053], [0.79, 4.484, 0.948], [1.152, 2.191, 2.368], [2.051, 7.361, 2.268], [7.578, 5.083, 7.407], [8.025, 10.628, 8.472], [3.007, 9.566, 3.553], [0.409, 6.264, 9.246], [0.088, 5.269, 5.872], [9.175, 4.117, 0.655], [9.853, 0.96, 1.291], [1.902, 10.222, 6.743], [1.684, 7.123, 6.7], [0.307, 1.62, 7.746], [5.549, 6.185, 6.85], [4.427, 8.861, 1.048], [1.063, 1.623, 10.555]], "Si": [[1.808, 3.589, 1.821], [0.671, 1.076, 1.289], [8.401, 0.723, 1.912], [8.12, 3.772, 8.177], [4.034, 5.453, 9.567], [8.371, 2.102, 4.516]]}}, "structure_relaxed_by_dft": {"cubic_cell_side_angstrom": 10.73, "positions_angstrom": {"Al": [[6.564, 6.283, 3.092], [6.11, 1.536, 6.321], [3.368, 2.978, 6.101], [6.699, 6.325, 8.458], [9.527, 5.525, 1.76], [7.426, 4.651, 0.343]], "Hf": [[3.027, 9.899, 0.274], [10.471, 3.315, 10.031], [3.755, 7.019, 6.689], [4.465, 4.438, 2.137], [0.558, 8.762, 6.248], [3.818, 10.647, 7.397], [3.119, 2.367, 9.544], [9.394, 6.569, 5.065], [6.945, 1.448, 9.317], [8.136, 9.129, 7.0], [1.135, 5.221, 7.658], [1.117, 9.007, 3.102], [1.466, 6.646, 0.324], [4.15, 7.898, 2.744], [1.61, 5.769, 4.5], [3.749, 0.785, 3.769], [9.981, 0.282, 8.778], [9.411, 7.302, 9.46], [0.669, 1.09, 5.883], [7.002, 9.666, 4.145], [5.463, 1.58, 1.501], [6.371, 4.704, 5.615]], "O": [[3.586, 0.666, 1.602], [8.396, 10.061, 2.699], [6.043, 8.004, 3.506], [3.239, 5.638, 0.247], [3.351, 6.907, 4.621], [7.554, 6.128, 4.616], [3.034, 5.977, 8.361], [7.739, 5.751, 1.886], [1.543, 3.751, 9.052], [3.117, 3.187, 0.927], [8.708, 8.542, 4.984], [4.133, 8.716, 7.455], [3.187, 0.203, 9.335], [2.573, 4.585, 6.042], [4.313, 3.888, 9.219], [8.03, 1.966, 2.875], [4.62, 0.589, 5.577], [6.034, 3.683, 1.165], [1.973, 8.357, 10.37], [7.258, 0.825, 0.699], [5.641, 0.806, 7.875], [6.486, 9.381, 6.043], [7.59, 7.842, 8.378], [5.107, 1.616, 10.279], [10.274, 5.655, 3.37], [7.921, 5.965, 9.891], [0.512, 7.614, 4.511], [5.376, 6.268, 9.567], [1.216, 10.269, 1.483], [5.629, 0.105, 3.085], [2.397, 4.489, 3.04], [7.25, 3.568, 9.544], [4.547, 2.544, 3.111], [9.717, 4.095, 8.328], [5.075, 6.322, 1.936], [7.848, 3.527, 4.989], [5.471, 4.969, 3.861], [9.907, 1.862, 4.837], [7.527, 2.434, 7.422], [2.377, 1.911, 4.986], [9.766, 7.537, 7.076], [7.383, 0.944, 5.163], [0.535, 10.152, 4.572], [3.122, 2.016, 7.544], [10.152, 6.903, 0.763], [9.971, 10.233, 6.846], [9.12, 1.847, 9.681], [10.065, 9.167, 9.545], [5.161, 3.096, 6.022], [0.794, 4.466, 0.942], [1.146, 2.166, 2.36], [2.033, 7.316, 2.285], [7.604, 5.106, 7.36], [8.016, 10.624, 8.461], [2.972, 9.534, 3.544], [0.41, 6.247, 9.239], [0.084, 5.252, 5.866], [9.147, 4.113, 0.659], [9.827, 0.953, 1.266], [1.906, 10.202, 6.715], [1.674, 7.099, 6.69], [0.318, 1.644, 7.727], [5.532, 6.153, 6.858], [4.418, 8.839, 1.06], [1.059, 1.601, 10.513]], "Si": [[1.809, 3.564, 1.818], [0.671, 1.053, 1.274], [8.378, 0.706, 1.892], [8.118, 3.78, 8.14], [4.032, 5.432, 9.556], [8.361, 2.108, 4.491]]}}, "run_times": ["melt and quench on the learned potential PET-MAD-S 1.6 (with VASP's single points, to correct its pressure), 6 runs (96 to 101 atoms): 3,646 to 8,245 s each on 4 vCPUs (AMD EPYC, Intel Xeon).", "r²SCAN+rVV10 relaxation in VASP, 6 runs (96 to 101 atoms): 320 to 785 s each on 16 vCPUs (AMD EPYC, Intel Xeon).", "r²SCAN response to a field in VASP, 4 runs (96 to 101 atoms): 764 to 2,063 s each on 16 vCPUs (AMD EPYC, Intel Xeon).", "r²SCAN+rVV10 force constants in VASP, 4 runs (96 to 101 atoms): 528 to 811 s each on 16 vCPUs (AMD EPYC).", "r²SCAN+rVV10 elastic constants in VASP, 6 runs (96 to 101 atoms): 749 to 1,691 s each on 16 vCPUs (AMD EPYC, Intel Xeon).", "HSE06 levels in VASP, 4 runs (96 to 101 atoms): 178 to 208 s each on 16 vCPUs (AMD EPYC, Intel Xeon).", "r²SCAN optical spectrum in VASP, 4 runs (96 to 101 atoms): 526 to 839 s each on 16 vCPUs (AMD EPYC, Intel Xeon)."]}